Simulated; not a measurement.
{"formula": "CaAl12O19", "space_group": "P6_3/mmc", "property": "Bader charges", "method": {"name": "r²SCAN, with Bader's analysis of the density", "program": "our DFT code", "known_error": "In our tests on over 100 crystals, our DFT code's and VASP's mean charges of an element differed by 0.01 e in the median, and by about 0.3 e at most, in perchlorates, where our DFT code's match a calculation with all the electrons."}, "notes": ["A Bader charge is not an oxidation state: in a salt it's usually smaller, and in an alloy it also counts how the atoms share the space.", "Our own script averages the atoms' charges, and gives any maximum of the density on a bond between two like atoms of a non-metal or metalloid to those atoms.", "The remaining notes are on the crystal's structure and ground state.", "The gap in r²SCAN is typically 20 to 30% too narrow, by our tests."], "structure": {"cell": {"a": 5.562, "c": 21.818}, "sites": [["Ca", "2c", "1/3", "2/3", 0.25], ["Al", "2a", 0, 0, 0], ["Al", "2b", 0, 0, 0.25], ["Al", "4f", "1/3", "2/3", 0.5283], ["Al", "4f", "1/3", "2/3", 0.6912], ["Al", "12k", 0.1683, 0.3366, 0.1095], ["O", "4e", 0, 0, 0.1502], ["O", "4f", "1/3", "2/3", 0.0546], ["O", "6h", 0.8184, 0.6368, 0.25], ["O", "12k", 0.155, 0.31, 0.5523], ["O", "12k", 0.4966, 0.9932, 0.1494]], "relaxed_in": "r²SCAN", "starting_structure": "a calculated one from the Materials Project"}, "values": {"mean_charges_e": {"Ca": 1.65, "Al": 2.58, "O": -1.72}, "mean_basin_volumes_Å3": {"Ca": 12.4, "Al": 3.2, "O": 12.7}}, "ground_state": {"method": "r²SCAN", "program": "our DFT code", "energy_above_hull_meV_per_atom": 2, "magnetic_order": "none"}, "run_times": {"this_property": ["Our DFT code, r²SCAN single point with Bader charges (64 atoms, 98 k-points): 19 s on 16 vCPUs (AMD EPYC)."]}}